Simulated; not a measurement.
{"formula": "NaZnAsO4", "space_group": "P6_3", "property": "effective masses", "method": {"name": "r²SCAN without spin–orbit coupling or phonons, as the bare bands' conductivity masses, averaged over each edge's carriers at 300 K", "program": "The DFT code and BoltzTraP2 26.3.1", "known_error": "We have no test on bands as narrow as its holes', whose masses depend strongly on the functional, and whose real carriers often hop as small polarons, while in our tests the electrons' masses of 12 semiconductors were 8% off HSE06's."}, "notes": ["A carrier's mass is the harmonic mean over directions.", "The distance to the next band is the least at one k-point, among the states within 0.1 eV of the edge.", "The remaining notes are on the crystal's structure and ground state.", "The gap in r²SCAN is typically 20 to 30% too narrow, by our tests."], "caution": "The crystal's structure or ground state is in some doubt; see the notes after the results.", "structure": {"cell": {"a": 8.976, "c": 8.203}, "sites": [["Na", "2a", 0, 0, 0], ["Na", "2b", "1/3", "2/3", 0.0115], ["Na", "2b", "1/3", "2/3", 0.4269], ["Zn", "6c", 0.0154, 0.3392, 0.3057], ["As", "6c", 0.028, 0.3417, 0.6991], ["O", "6c", 0.0996, 0.5703, 0.2212], ["O", "6c", 0.0969, 0.8749, 0.2058], ["O", "6c", 0.1317, 0.3957, 0.5186], ["O", "6c", 0.1836, 0.412, 0.8439]], "relaxed_in": "r²SCAN", "starting_structure": "a calculated one from the Materials Project"}, "values": {"electron_mass_mₑ": 0.43, "electron_masses_by_direction_mₑ": {"in the ab plane": 0.41, "along c": 0.46}, "electron_density_of_states_mass_mₑ": 0.42, "effective_density_of_conduction_states_at_300_K_per_cm3": 6.8e+18, "conduction_bottom_at": "Γ", "distance_to_the_next_conduction_band_eV": 1.8, "hole_mass_mₑ": 8.9, "hole_masses_by_direction_mₑ": {"in the ab plane": 28, "along c": 3.8}, "hole_density_of_states_mass_mₑ": 14, "effective_density_of_valence_states_at_300_K_per_cm3": 1.3e+21, "valence_top_at": "Γ", "distance_to_the_next_valence_band_eV": 0.0}, "ground_state": {"method": "r²SCAN", "program": "dft", "energy_above_hull_meV_per_atom": 0, "magnetic_order": "none"}, "notes_on_the_results": {"notes": ["Two bands meet at the valence top, to within 5 meV.", "The remaining notes are on the crystal's structure and ground state.", "The crystal's relaxation moved far from the starting structure."]}, "run_times": {"this_property": ["r²SCAN single point with band energies, 5 runs (42 atoms, 3×3×3 k-mesh): from 17 s (bands at 15 k-points) to 3.4 min (bands at 320 k-points) on 16 vCPUs (AMD EPYC), summing to 9.0 min.", "r²SCAN single point with band energies (42 atoms, 3×3×3 k-mesh, bands at 1 k-point): 30 s on 4 vCPUs (AMD EPYC).", "BoltzTraP2, band interpolation and Boltzmann transport (42 atoms, 14 bands, 164 irreducible k-points): 4 s on 4 vCPUs (AMD EPYC).", "Together these used 2.4 vCPU-hours."]}}